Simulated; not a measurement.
{"material": "amorphous Ga₀.₈Si₀.₂O₁.₆ on 4H-SiC", "family": "amorphous insulators on GaN and silicon carbide", "design": {"channel": "4H-SiC", "host": "Ga", "guest": "Si", "share": 0.2, "nitrogen": 0}, "what": "one cell of amorphous Ga₀.₈Si₀.₂O₁.₆", "formula": "Ga36O72Si9", "method": "Quenched from the melt with the learned potential PET-MAD, which also gave the vibrations, and relaxed with its cell in r²SCAN (our DFT code). The gap with vibrations is from one snapshot, so its difference from the gap at rest is noisy. A gap is at Γ. It passes over one filled level for every 20 anions, and up to as many empty ones that are spread over fewer than ten atoms. The optical permittivity is from r²SCAN in VASP.", "check_against_measurements": {"summary": "Barriers for holes were compared with 18 photoemission values from three groups, mostly of simple oxides on GaN. A change of insulator within one group's values was 0.63 eV off, against 1.03 eV for predicting no change, but among the metal oxides alone it was hardly better than predicting no change. Barriers for electrons failed the same check (1.6 eV off, no better than no change), and oxynitrides, the interface's own dipole and the other properties are unchecked.", "properties": {"barrier for holes": {"bar": "missed, with an error in a change of 0.63 eV, where 0.5 was allowed and predicting no change gives 1.03", "least_change_taken_as_resolved": "0.65 eV"}}, "failed": {"barrier for electrons": "an error in a change of 1.63 eV, against a bar of 0.50 and 1.60 for predicting no change"}}, "known_limit": "Against 12 measured cases on GaN and SiC, ten of this method's conduction edges were within about 0.8 eV, as often high as low. MgO's was about 3 eV too low, and that of an oxide of Al and Ti 1.5 eV too high. So a change in the barrier for electrons between insulators was no better than predicting none.", "caveats": ["By our own rule, a cell is partly crystallised if its cations' strongest Bragg peak is over half a perfect crystal's. Glassy ones have 0.15 to 0.4 of it, and some lie between.", "The hybrid's gaps of these glasses can miss those of real films by about 2 eV either way. Silica's is 9.9 eV against a measured 8.9 (Afanas'ev and Stesmans, 2000), and MgO's barriers on GaN are 2.3 eV for holes and 0.1 for electrons, against a measured 1.2 and 2.8 (Supardan and colleagues, 2019)."], "quench_ps": 14.7, "partly_crystallised": false, "density_g_cm3": 4.29, "optical_permittivity_zz": 3.037, "gap_ev": {"r2scan": 3.014, "hse06": 4.189, "dielectric_dependent_pbe0": 5.748, "dielectric_dependent_pbe0_with_vibrations": 5.528}, "cations": {"Ga": {"anions_around": 4.417, "median_bond_angstrom": 1.885}, "Si": {"anions_around": 4.0, "median_bond_angstrom": 1.634}}, "largest_force_left_ev_angstrom": 0.021, "structure_from_learned_potential": {"lattice_angstrom": [[11.487, 0.0, 0.0], [0.0, 11.487, 0.0], [0.0, 0.0, 11.487]], "sites_fractional": [["O", 0.3534, 0.3694, 0.778], ["O", 0.0565, 0.5179, 0.0473], ["O", 0.4166, 0.6263, 0.7174], ["O", 0.0189, 0.6861, 0.787], ["Ga", 0.5899, 0.4849, 0.5517], ["O", 0.9846, 0.8201, 0.5555], ["O", 0.7533, 0.8559, 0.1737], ["Ga", 0.3604, 0.9991, 0.2394], ["Ga", 0.1736, 0.2866, 0.3274], ["Ga", 0.2256, 0.9154, 0.505], ["O", 0.8032, 0.9744, 0.5655], ["Ga", 0.9591, 0.0585, 0.8674], ["Ga", 0.025, 0.5196, 0.4124], ["O", 0.5875, 0.7665, 0.7873], ["Ga", 0.3209, 0.3662, 0.6234], ["O", 0.0204, 0.6537, 0.3173], ["Ga", 0.06, 0.6987, 0.6318], ["Ga", 0.0974, 0.3614, 0.0799], ["Ga", 0.9467, 0.125, 0.3348], ["Ga", 0.8428, 0.206, 0.0692], ["O", 0.6335, 0.5429, 0.7096], ["O", 0.1727, 0.3168, 0.936], ["O", 0.9381, 0.3348, 0.0889], ["O", 0.666, 0.6309, 0.2893], ["Ga", 0.6802, 0.468, 0.8487], ["Ga", 0.5196, 0.5755, 0.0572], ["O", 0.7048, 0.3649, 0.2928], ["O", 0.6962, 0.2571, 0.0912], ["O", 0.9108, 0.9441, 0.9859], ["O", 0.2066, 0.7275, 0.1819], ["O", 0.9775, 0.9191, 0.7817], ["Ga", 0.8871, 0.4815, 0.0355], ["O", 0.2989, 0.5143, 0.538], ["Si", 0.3285, 0.6537, 0.2132], ["Si", 0.6966, 0.0073, 0.6539], ["O", 0.2262, 0.9569, 0.1671], ["Ga", 0.3629, 0.2595, 0.1103], ["Ga", 0.4767, 0.9139, 0.4934], ["O", 0.8553, 0.478, 0.4136], ["O", 0.6159, 0.9182, 0.9638], ["O", 0.8312, 0.1592, 0.9147], ["O", 0.6005, 0.7138, 0.0777], ["O", 0.4871, 0.5203, 0.406], ["O", 0.4554, 0.174, 0.7093], ["O", 0.4813, 0.3672, 0.5851], ["Ga", 0.4555, 0.242, 0.3455], ["Si", 0.7818, 0.3509, 0.4104], ["O", 0.5489, 0.147, 0.9248], ["O", 0.114, 0.0194, 0.5631], ["O", 0.2396, 0.5719, 0.8744], ["O", 0.7849, 0.7595, 0.8987], ["O", 0.2275, 0.1334, 0.7826], ["Si", 0.1557, 0.8564, 0.2266], ["Ga", 0.8923, 0.9427, 0.1421], ["Si", 0.6808, 0.8437, 0.8605], ["O", 0.0748, 0.4071, 0.3206], ["Si", 0.3511, 0.4861, 0.4068], ["O", 0.2192, 0.3158, 0.1669], ["O", 0.0359, 0.7315, 0.0035], ["O", 0.4143, 0.3582, 0.9886], ["O", 0.8902, 0.1006, 0.178], ["Ga", 0.7357, 0.6891, 0.1616], ["Ga", 0.6893, 0.178, 0.8477], ["O", 0.0365, 0.5629, 0.5597], ["Ga", 0.1264, 0.1587, 0.6497], ["O", 0.3484, 0.9577, 0.6008], ["O", 0.0147, 0.8435, 0.1963], ["O", 0.8314, 0.7589, 0.3958], ["O", 0.6937, 0.359, 0.5227], ["O", 0.691, 0.1488, 0.6818], ["O", 0.8594, 0.2363, 0.4082], ["O", 0.623, 0.3243, 0.8198], ["O", 0.1014, 0.1486, 0.3393], ["O", 0.3649, 0.1577, 0.2425], ["Ga", 0.4674, 0.2723, 0.8469], ["Ga", 0.7706, 0.6142, 0.4118], ["Ga", 0.5403, 0.6925, 0.3831], ["Ga", 0.986, 0.8063, 0.3918], ["O", 0.3562, 0.9527, 0.3891], ["O", 0.5755, 0.9676, 0.6057], ["Ga", 0.9385, 0.8062, 0.8912], ["Ga", 0.5993, 0.8702, 0.1176], ["O", 0.4405, 0.7512, 0.5001], ["Ga", 0.293, 0.4333, 0.9093], ["O", 0.5484, 0.5629, 0.8984], ["Ga", 0.1003, 0.6212, 0.9086], ["O", 0.5398, 0.1645, 0.4483], ["O", 0.4333, 0.7329, 0.2595], ["O", 0.207, 0.7621, 0.5894], ["Ga", 0.7586, 0.9025, 0.4181], ["Si", 0.6359, 0.3545, 0.1709], ["O", 0.1428, 0.8596, 0.3693], ["Ga", 0.5654, 0.226, 0.5928], ["O", 0.3284, 0.3453, 0.3835], ["O", 0.3176, 0.1451, 0.9946], ["Si", 0.1987, 0.1707, 0.9187], ["O", 0.6054, 0.87, 0.3876], ["O", 0.8983, 0.9669, 0.3571], ["O", 0.7268, 0.9527, 0.7802], ["O", 0.2816, 0.5638, 0.3134], ["Ga", 0.337, 0.6741, 0.5929], ["O", 0.3875, 0.9473, 0.8555], ["O", 0.5016, 0.3193, 0.207], ["O", 0.4778, 0.9717, 0.1282], ["Ga", 0.97, 0.9677, 0.6279], ["O", 0.6366, 0.4753, 0.0979], ["Ga", 0.3688, 0.0394, 0.7319], ["Ga", 0.4679, 0.0152, 0.9672], ["O", 0.0774, 0.1177, 0.9595], ["O", 0.826, 0.4733, 0.8957], ["O", 0.866, 0.6064, 0.1337], ["Si", 0.5415, 0.6355, 0.7725], ["O", 0.3688, 0.5796, 0.0998], ["O", 0.9791, 0.1252, 0.708], ["O", 0.2003, 0.2766, 0.577], ["O", 0.6483, 0.6296, 0.5099], ["Ga", 0.023, 0.6652, 0.1539]]}, "structure_after_r2scan": {"lattice_angstrom": [[11.452, -0.017, -0.022], [-0.017, 11.418, -0.066], [-0.022, -0.066, 11.589]], "sites_fractional": [["O", 0.3557, 0.3727, 0.7805], ["O", 0.0564, 0.5181, 0.0463], ["O", 0.4123, 0.6271, 0.7178], ["O", 0.0231, 0.6848, 0.7842], ["Ga", 0.5899, 0.4849, 0.5513], ["O", 0.9856, 0.8204, 0.5548], ["O", 0.7542, 0.8551, 0.1725], ["Ga", 0.3621, 0.9965, 0.2381], ["Ga", 0.173, 0.2866, 0.3232], ["Ga", 0.2255, 0.9187, 0.5031], ["O", 0.8042, 0.9746, 0.5679], ["Ga", 0.9594, 0.0586, 0.8668], ["Ga", 0.0243, 0.5209, 0.408], ["O", 0.5838, 0.7675, 0.7869], ["Ga", 0.3219, 0.3697, 0.627], ["O", 0.0169, 0.6543, 0.314], ["Ga", 0.062, 0.6999, 0.63], ["Ga", 0.0973, 0.3615, 0.0794], ["Ga", 0.9467, 0.1231, 0.3341], ["Ga", 0.842, 0.2031, 0.0707], ["O", 0.6301, 0.5438, 0.7094], ["O", 0.1734, 0.3158, 0.937], ["O", 0.9374, 0.3337, 0.0861], ["O", 0.6653, 0.6293, 0.292], ["Ga", 0.6821, 0.4717, 0.8456], ["Ga", 0.519, 0.5715, 0.0566], ["O", 0.7047, 0.3654, 0.2944], ["O", 0.6947, 0.251, 0.0971], ["O", 0.909, 0.9432, 0.9822], ["O", 0.2054, 0.7246, 0.1831], ["O", 0.9787, 0.9185, 0.7799], ["Ga", 0.8868, 0.4807, 0.034], ["O", 0.2992, 0.5153, 0.5388], ["Si", 0.3277, 0.6512, 0.2158], ["Si", 0.6972, 0.0089, 0.6543], ["O", 0.227, 0.9543, 0.1668], ["Ga", 0.3641, 0.2593, 0.1112], ["Ga", 0.4766, 0.917, 0.4917], ["O", 0.8556, 0.4777, 0.4154], ["O", 0.6167, 0.917, 0.9628], ["O", 0.8315, 0.1596, 0.9156], ["O", 0.5997, 0.7111, 0.0808], ["O", 0.4863, 0.5186, 0.4076], ["O", 0.4563, 0.1753, 0.7097], ["O", 0.4811, 0.3677, 0.5868], ["Ga", 0.4541, 0.2413, 0.3453], ["Si", 0.7817, 0.3501, 0.4111], ["O", 0.5498, 0.1464, 0.9225], ["O", 0.1138, 0.0224, 0.5632], ["O", 0.2434, 0.5738, 0.8836], ["O", 0.7847, 0.758, 0.8911], ["O", 0.2284, 0.1325, 0.7843], ["Si", 0.155, 0.8553, 0.2268], ["Ga", 0.8926, 0.9401, 0.1365], ["Si", 0.6802, 0.8439, 0.858], ["O", 0.0724, 0.4063, 0.3164], ["Si", 0.3497, 0.4854, 0.4087], ["O", 0.2198, 0.3162, 0.1658], ["O", 0.0341, 0.7322, 0.0012], ["O", 0.4159, 0.3579, 0.9903], ["O", 0.8912, 0.0976, 0.1777], ["Ga", 0.7342, 0.6869, 0.1659], ["Ga", 0.6902, 0.1782, 0.847], ["O", 0.041, 0.5644, 0.5541], ["Ga", 0.1267, 0.1609, 0.6526], ["O", 0.3487, 0.9624, 0.5983], ["O", 0.0143, 0.8438, 0.1939], ["O", 0.8301, 0.7592, 0.3983], ["O", 0.6933, 0.358, 0.522], ["O", 0.692, 0.1512, 0.6822], ["O", 0.8587, 0.2345, 0.4077], ["O", 0.6251, 0.3259, 0.8229], ["O", 0.1018, 0.148, 0.337], ["O", 0.365, 0.1562, 0.2409], ["Ga", 0.4697, 0.2742, 0.8476], ["Ga", 0.7701, 0.6139, 0.414], ["Ga", 0.5398, 0.6925, 0.3841], ["Ga", 0.9852, 0.8072, 0.3923], ["O", 0.3565, 0.954, 0.3875], ["O", 0.5758, 0.9702, 0.6046], ["Ga", 0.9387, 0.8052, 0.8868], ["Ga", 0.6011, 0.8695, 0.1139], ["O", 0.4417, 0.7529, 0.5007], ["Ga", 0.2939, 0.4326, 0.9122], ["O", 0.5471, 0.5636, 0.8984], ["Ga", 0.102, 0.623, 0.9078], ["O", 0.536, 0.1636, 0.4487], ["O", 0.4316, 0.7327, 0.2627], ["O", 0.2082, 0.766, 0.5886], ["Ga", 0.7587, 0.9034, 0.4202], ["Si", 0.6359, 0.3529, 0.1734], ["O", 0.142, 0.8608, 0.3681], ["Ga", 0.5639, 0.2251, 0.5927], ["O", 0.3258, 0.3438, 0.3845], ["O", 0.319, 0.1436, 0.9956], ["Si", 0.2001, 0.169, 0.9196], ["O", 0.6056, 0.8714, 0.388], ["O", 0.8996, 0.9665, 0.3613], ["O", 0.7249, 0.9547, 0.7799], ["O", 0.2804, 0.5629, 0.3158], ["Ga", 0.3377, 0.6766, 0.5916], ["O", 0.3883, 0.9473, 0.8535], ["O", 0.5008, 0.3203, 0.2092], ["O", 0.4784, 0.9703, 0.1262], ["Ga", 0.9707, 0.9686, 0.6282], ["O", 0.6375, 0.4724, 0.0988], ["Ga", 0.3697, 0.0397, 0.7319], ["Ga", 0.4673, 0.0155, 0.9669], ["O", 0.0788, 0.1152, 0.9597], ["O", 0.8278, 0.4778, 0.8941], ["O", 0.8649, 0.607, 0.1312], ["Si", 0.5374, 0.6352, 0.7736], ["O", 0.3696, 0.575, 0.1046], ["O", 0.9794, 0.1261, 0.7103], ["O", 0.1992, 0.2806, 0.5834], ["O", 0.6481, 0.6303, 0.5111], ["Ga", 0.022, 0.6654, 0.1511]]}, "run_times": ["r²SCAN and HSE06 on the channel's crystal in our DFT code (8 atoms): 8 s on 16 vCPUs (Intel Xeon).", "melt, quench and vibrations of the glass with PET-MAD, 6 runs (117 atoms): 2,373 to 4,207 s each on 4 vCPUs (AMD EPYC).", "r²SCAN relaxation of the glass in our DFT code, 6 runs (117 atoms): 227 to 546 s each on 16 vCPUs (AMD EPYC, Intel Xeon).", "levels of the glass in our DFT code, once with HSE06 and twice with dielectric-dependent PBE0, 6 runs (117 atoms): 322 to 567 s each on 16 vCPUs (AMD EPYC).", "melt and quench of the insulator on the channel with PET-MAD, 10 runs (297 atoms): 1,371 to 3,341 s each on 16 vCPUs (AMD EPYC).", "r²SCAN relaxation of the stack in our DFT code, 10 runs (393 atoms): 191 to 1,178 s each on 16 vCPUs (AMD EPYC, Intel Xeon)."]}